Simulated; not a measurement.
{"formula": "CsGeI3", "space_group": "R3m", "property": "an insulator's gap by self-consistent GW, with excitons in the screening", "method": {"name": "QSGW with the vertex, starting from the crystal as relaxed in r²SCAN+rVV10", "program": "VASP 6.6.1; our DFT code", "as_run": ["QSGW with the vertex, by VASP on top of our DFT code's G₀W₀, on the structure that r²SCAN+rVV10 relaxed in our DFT code, without spin–orbit coupling or phonons. Starting from HSE06, the levels and orbitals are iterated in both G and the screening, first plainly and then with the attraction between electrons and holes in the screening."], "by_quantity": ["band gap, least direct gap: QSGW with the vertex"], "in_general": "Quasiparticle self-consistent GW, with a vertex that adds the attraction between electrons and holes to its screening, and so removes most of plain QSGW's excess. A like method missed measured gaps by 0.3 eV on average over 101 crystals (Großmann and colleagues, 2025). Spin–orbit coupling and phonons, which both narrow gaps, are left out. Our DFT code calculates the first step and VASP the further cycles. Our own scripts extrapolate the first step in plane waves and k-points, add the cycles' change, corrected for their coarse mesh, and interpolate onto denser bands."}, "notes": ["QSGW with the vertex, by VASP on top of our DFT code's G₀W₀, on the structure that r²SCAN+rVV10 relaxed in our DFT code, without spin–orbit coupling or phonons. Starting from HSE06, the levels and orbitals are iterated in both G and the screening, first plainly and then with the attraction between electrons and holes in the screening.", "The attraction between electrons and holes makes the electrons screen more strongly, and that is what narrows the gap.", "Spin–orbit coupling on I can narrow the gap by tenths of an eV or more where its p or d states form a band edge, above all a degenerate one."], "structure": {"cell": {"a": 8.322, "c": 10.51}, "sites": [["Cs", "3a", 0, 0, 0], ["Ge", "3a", 0, 0, 0.4682], ["I", "9b", 0.1657, 0.8343, 0.3367]], "relaxed_in": "r²SCAN+rVV10", "starting_structure": "a measured one from the Crystallography Open Database"}, "values": {"band_gap_by_QSGW_with_the_vertex_in_eV": 1.54, "least_direct_gap_by_QSGW_with_the_vertex_in_eV": 1.54}, "notes_on_the_results": {"notes": ["Band gap by QSGW with the vertex: 1.54 eV, direct, at the zone-boundary point k = (0, 0, 1.5). Here k is in the reciprocal axes of the conventional cell.", "Between the two edge states HSE06 gives a gap of 1.09 eV, one step of GW from it gives 1.52, QSGW gives 1.71 and QSGW with the vertex gives 1.54."], "on_the_method": {"caveats": ["The vertex's step is from 8 k-points, with 17 filled bands and 73 empty ones. The numerical error is about ±0.20 eV, its largest part from the wide broadening with which the cycles were run."], "uncertainty_of_the_calculation": {"band gap": "0.2 eV"}}}, "run_times": {"this_calculation": ["Our DFT code, G₀W₀@HSE06 quasiparticle energies with their ground state (5 atoms, 32 k-points, 514 bands, 100 eV screening cutoff): 76 min on 4 vCPUs (Intel Xeon).", "Our DFT code, G₀W₀@HSE06 quasiparticle energies with their ground state (5 atoms, 4×4×4 k-mesh, 514 bands, 100 eV screening cutoff): 5.9 min on 16 vCPUs (AMD EPYC).", "Our DFT code, G₀W₀@HSE06 quasiparticle energies with their ground state (5 atoms, 128 k-points, 514 bands, 100 eV screening cutoff): 38 min on 60 vCPUs (AMD EPYC).", "Our DFT code, G₀W₀@r²SCAN quasiparticle energies with their ground state, 4 runs (5 atoms, 2 k-points): from 32 s (514 bands, 100 eV screening cutoff) to 11 min (2,037 bands, 260 eV screening cutoff) on 4 vCPUs, summing to 16 min.", "Our DFT code, r²SCAN+rVV10 single point with band energies (5 atoms, 108 k-points, bands at 19 k-points): 21 s on 4 vCPUs (Intel Xeon)."]}}